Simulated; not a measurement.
{"formula": "La6Fe9Al5", "space_group": "I4/mcm", "property": "electric field gradients and quadrupole couplings", "method": {"name": "r²SCAN", "program": "dft", "known_error": "In our tests on 74 crystals, none a known magnet or with a U, 83 quadrupole couplings lay typically 10% from the measured ones, but small ones can be far off, and in four salts with nearly degenerate d orbitals Fe's Mössbauer splittings were mostly 1.6 to 3 times too large."}, "notes": ["The gradients are for atoms at rest. Vzz is the tensor's principal value of largest size. A coupling is the size of eQVzz/h, for the isotope's tabulated quadrupole moment Q (Stone, IAEA, INDC(NDS)-0833, 2021). A site's number counts its element's sites in the structure's order.", "The gradients are those of the magnetic state, whose order, uneven filling of the orbitals or slight distortion can give a site a gradient or an asymmetry that the structure's symmetry forbids. Where it makes a site's atoms differ, the largest is given. An NQR line leaves out the hyperfine field of that order, which would split it.", "The remaining notes are on the crystal's structure and ground state.", "r²SCAN puts the magnetic metals Cr, Fe and Co too low in energy beside many of their compounds, so one that has been made can seem unstable, most of all where that element is among its competing phases.", "r²SCAN can give a metal moments that are too large, or that the real one lacks, and can choose the wrong order."], "caution": "Some of these results are doubtful; see the notes after them.", "values": {"sites": {"La1": {"Vzz_1e21_V_per_m2": -0.99, "asymmetry": 0.0, "isotope": "139La", "quadrupole_coupling_size_MHz": 4.91, "highest_NQR_line_MHz": 1.05}, "La2": {"Vzz_1e21_V_per_m2": 5.26, "asymmetry": 0.41, "isotope": "139La", "quadrupole_coupling_size_MHz": 26.2, "highest_NQR_line_MHz": 5.52}, "Fe1": {"Vzz_1e21_V_per_m2": 3.53, "asymmetry": 0.25}, "Fe2": {"Vzz_1e21_V_per_m2": -4.93, "asymmetry": 0.37}, "Fe3": {"Vzz_1e21_V_per_m2": -1.91, "asymmetry": 0.43}, "Al1": {"Vzz_1e21_V_per_m2": 0.04}, "Al2": {"Vzz_1e21_V_per_m2": 0.47, "asymmetry": 0.83, "Vzz_axis": "at right angles to c", "isotope": "27Al", "quadrupole_coupling_size_MHz": 1.68, "highest_NQR_line_MHz": 0.458}}}, "structure": {"cell": {"a": 8.248, "c": 24.347}, "sites": [["La", "8f", 0, 0, 0.108], ["La", "16l", 0.1683, 0.6683, 0.191], ["Fe", "4d", 0, 0.5, 0], ["Fe", "16k", 0.0703, 0.2106, 0], ["Fe", "16l", 0.1765, 0.6765, 0.0546], ["Al", "4a", 0, 0, 0.25], ["Al", "16l", 0.1173, 0.6173, 0.4083]], "relaxed_in": "r²SCAN", "starting_structure": "a calculated one from the Materials Project"}, "ground_state": {"method": "r²SCAN", "program": "dft", "energy_above_hull_meV_per_atom": 35, "magnetic_order": "ferromagnetic", "kind_of_order_is_decided_in_this_method": false}, "notes_on_the_results": {"notes": ["By Löwdin's projections, Al1's p orbital along the axis of Vzz holds 0.82 electrons, and the two across it 0.82 each on average; Al2's p orbital along the axis of Vzz holds 0.84 electrons, and the two across it 0.86 each on average. These counts move charge from anions to cations, so they compare only between sites with like neighbours, and to about 0.03 electron. In our tests an imbalance of under 0.2 electron followed the gradient poorly.", "At La1, La2, Fe1, Fe2 and Fe3, a coarser mesh of k-points may change the gradient by up to a quarter, or by 0.04 × 10²¹ V/m² where it is small.", "At Al1 the asymmetry comes out as 0.00, with Vzz along c (towards a neighbouring La), and 27Al's coupling and highest NQR line as 0.13 and 0.039 MHz. Only Vzz is given as a value, and it shows only that the gradient is near zero, since in a metal so small a one may be mostly the k-mesh's noise.", "Where the asymmetry is near 1, Vzz's sign and axis say little.", "The remaining notes are on the crystal's structure and ground state.", "The magnetic order is undecided, since the lowest states are too close to rank with confidence."]}, "run_times": {"this_property": ["r²SCAN single point with electric field gradients, 2 runs (40 atoms, spin-polarised): 2.5 min (75 k-points) and 4.7 min (147 k-points) on 16 vCPUs (Intel Xeon).", "r²SCAN single point (40 atoms, 128 k-points, spin-polarised): 3.8 min on 16 vCPUs (Intel Xeon).", "Together these used 2.9 vCPU-hours."]}}